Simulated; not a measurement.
{"series": "Exchange of hydroxide, oxide or water for C₂H₄O₂, to give Sb(III) with 1 × acetate, at a net charge of q", "what_changes": "the net charge q, by protons", "about": "These values are gathered from the members' own records, and the series may have further members that aren't given here. A pair of members is compared in the methods that have both. The methods disagree on it if two put it in opposite orders, each by more than any stated margin, and it's otherwise too close to tell if one is within that margin. Signs are counted likewise. A percentage is null where the mean size is within the margin. Agreement between methods doesn't show that they're right.", "quantities": [{"quantity": "log₁₀ K of exchange, with 12 outer waters", "methods_and_checks": ["Single points in def2-TZVPD and SMD water, with any CCSD(T) in a local approximation (DLPNO) and near its basis limit, on B3LYP-D4's structures and vibrations of the lowest forms that a learned potential proposed, at 25 °C. Any CCSD(T) has ωB97M-V's outer waters. All methods share their arrangements, which scatter by about 6 kJ/mol a solute, so small differences between members may be chance. We found too few measured constants of this sort to check it. As a rough guide, this is the check of our binding constants. Against 553 binding constants that were measured, or follow from measured constants, ωB97M-V's values with 12 outer waters were 2.5 powers of ten off on average (50% of their mean size), with a mean error of +1.8."], "members": [{"member": "q = 0", "note": "[Sb(OH)₃] + C₂H₄O₂ ⇌ [Sb(C₂H₃O₂)(OH)₂(H₂O)].", "ωB97M-V": 1.2, "PBE0-D3(BJ)": -0.6, "r²SCAN-D4": -0.2}, {"member": "q = −1", "note": "[Sb(OH)₄]⁻ + C₂H₄O₂ ⇌ [Sb(C₂H₃O₂)(OH)₃]⁻ + H₂O.", "ωB97M-V": 7.7, "PBE0-D3(BJ)": 6.0, "r²SCAN-D4": 6.2, "CCSD(T)": 8.4}], "agreement": {"margin": 0.5, "all methods": {"on_each_member's_sign": {"agree": 1, "disagree": 1}, "on_each_pair's_order": {"agree": 1, "disagree": 0}}, "PBE0-D3(BJ) against ωB97M-V": {"on_each_member's_sign": {"agree": 1, "disagree": 1}, "on_each_pair's_order": {"agree": 1, "disagree": 0}, "mean_difference": -1.75, "mean_absolute_difference_as_percent_of_the_mean_size": 39.3, "mean_absolute_difference_in_changes_between_members_as_percent_of_their_mean_size": 1.5}, "r²SCAN-D4 against ωB97M-V": {"on_each_member's_sign": {"agree": 1, "disagree": 0, "too_close_to_tell": 1}, "on_each_pair's_order": {"agree": 1, "disagree": 0}, "mean_difference": -1.45, "mean_absolute_difference_as_percent_of_the_mean_size": 32.6, "mean_absolute_difference_in_changes_between_members_as_percent_of_their_mean_size": 1.5}}}, {"quantity": "log₁₀ K of exchange, with no outer waters", "methods_and_checks": ["Single points in def2-TZVPD and SMD water, with any CCSD(T) in a local approximation (DLPNO) and near its basis limit, on B3LYP-D4's structures and vibrations of the lowest forms that a learned potential proposed, at 25 °C. Each species' form was chosen by ωB97M-V, allowing for outer waters, and so needn't be its lowest without them, or in another method. We found too few measured constants of this sort to check it. As a rough guide, this is the check of our binding constants. Against 553 binding constants that were measured, or follow from measured constants, ωB97M-V's values with no outer waters were 9.3 powers of ten off on average (185% of their mean size), with a mean error of +9.3."], "members": [{"member": "q = 0", "note": "[Sb(OH)₃] + C₂H₄O₂ ⇌ [Sb(C₂H₃O₂)(OH)₂(H₂O)].", "ωB97M-V": -1.7, "PBE0-D3(BJ)": -1.8, "r²SCAN-D4": -1.4, "LC-ωPBE-D3(BJ)": -2.1, "CCSD(T)": -2.7}, {"member": "q = −1", "note": "[Sb(OH)₄]⁻ + C₂H₄O₂ ⇌ [Sb(C₂H₃O₂)(OH)₃]⁻ + H₂O.", "ωB97M-V": 7.6, "PBE0-D3(BJ)": 8.2, "r²SCAN-D4": 7.8, "LC-ωPBE-D3(BJ)": 8.0, "CCSD(T)": 8.4}], "agreement": {"margin": 0.5, "all methods": {"on_each_member's_sign": {"agree": 2, "disagree": 0}, "on_each_pair's_order": {"agree": 1, "disagree": 0}}, "PBE0-D3(BJ) against ωB97M-V": {"on_each_member's_sign": {"agree": 2, "disagree": 0}, "on_each_pair's_order": {"agree": 1, "disagree": 0}, "mean_difference": 0.25, "mean_absolute_difference_as_percent_of_the_mean_size": 7.5, "mean_absolute_difference_in_changes_between_members_as_percent_of_their_mean_size": 7.5}, "r²SCAN-D4 against ωB97M-V": {"on_each_member's_sign": {"agree": 2, "disagree": 0}, "on_each_pair's_order": {"agree": 1, "disagree": 0}, "mean_difference": 0.25, "mean_absolute_difference_as_percent_of_the_mean_size": 5.4, "mean_absolute_difference_in_changes_between_members_as_percent_of_their_mean_size": 1.1}, "LC-ωPBE-D3(BJ) against ωB97M-V": {"on_each_member's_sign": {"agree": 2, "disagree": 0}, "on_each_pair's_order": {"agree": 1, "disagree": 0}, "mean_difference": 0.0, "mean_absolute_difference_as_percent_of_the_mean_size": 8.6, "mean_absolute_difference_in_changes_between_members_as_percent_of_their_mean_size": 8.6}, "CCSD(T) against ωB97M-V": {"on_each_member's_sign": {"agree": 2, "disagree": 0}, "on_each_pair's_order": {"agree": 1, "disagree": 0}, "mean_difference": -0.1, "mean_absolute_difference_as_percent_of_the_mean_size": 19.4, "mean_absolute_difference_in_changes_between_members_as_percent_of_their_mean_size": 19.4}}}, {"quantity": "the product's shortest bond from the centre to that ligand, in Å", "methods_and_checks": ["B3LYP-D4 in C-PCM water, with no outer waters. Each species' form was chosen by ωB97M-V, allowing for outer waters, and so needn't be its lowest without them, or in another method."], "members": [{"member": "q = 0", "note": "In [Sb(C₂H₃O₂)(OH)₂(H₂O)].", "B3LYP-D4": 2.149}, {"member": "q = −1", "note": "In [Sb(C₂H₃O₂)(OH)₃]⁻.", "B3LYP-D4": 2.551}]}]}